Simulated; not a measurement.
{"material": "Cu on AlGaN₂(000-1)", "family": "contacts to nitride semiconductors", "design": {"semiconductor": "AlGaN2", "face": "(000-1)", "contact": "Cu"}, "name": "Cu on AlGaN₂(000-1)", "semiconductor": "AlGaN2", "semiconductor_face": "(000-1)", "contact": "Cu", "contact_structure": "fcc", "contact_space_group": "Fm-3m", "spin": "none, so any magnetic order is left out", "terminating_element": null, "segregated_element": null, "method": "Periodic cells of alternating semiconductor and contact, each with two interfaces and its own orientation of the contact, which takes the strain. The learned potential PET-MAD chose each cell's endings and arrangement. Our DFT code then relaxed all but the semiconductor's middle in r²SCAN (PAW, 480 eV). A barrier joins r²SCAN's Fermi level to the bulk's HSE06 band edges through the electrostatic potential in that middle, with spin–orbit coupling in the valence edge. It is the named face's, and the interface energy is the mean of that face's and the opposite one's. The interface energy is against the bulk semiconductor and the strained contact, whose strain energy is the learned potential's, at the chemical potentials given, which are in the middle of any range that is left free, and against the pure element for any added atoms. That with no reservoir has each cell at the potentials that favour it least, of those that the two crystals allow with the difference between the two mixed elements held as given. A relaxation has settled once its forces are under 0.12 eV/Å and the next step promises under 0.03 eV, or once they are under 0.35 eV/Å and two steps have gained under 0.03 eV.", "check_against_measurements": {"summary": "This method failed its comparison with measurements on such contacts. Against published electron barriers of 13 contacts on GaN and AlN, it was 1.16 eV off (root mean square), though studies of n-type and p-type layers differ by more than that among themselves. Within one study, the difference between two contacts was 1.00 eV off, which is worse than the 0.42 eV of predicting none. AlGaN₂, BN, most compounds and interface energies are unchecked. That comparison came before the search was made to favour stoichiometric faces, and a rerun of most of its cases was still worse than predicting none. The calculated gaps of GaN and AlN are 3.15 and 5.61 eV, against a measured 3.43 (Liu et al., MRS Proceedings) and 6.02 (Physical Review B 82, 075208, 2010). So these values are this method's, and aren't known to be a real contact's.", "properties": {}}, "notes": ["across this face the ordered alloy is a stack of pure planes, and each face is tried with only three of its four endings, so which parent compound's layer the contact meets, and a surplus of up to a plane, needn't be a preference", "on this polar face the barrier is rough, as the potential's slope in the semiconductor's middle is followed in a straight line to the face", "every interface is clean and at 0 K; the search lets the outer 3 to 4 Å of each crystal mix, which for a reactive metal can take up most or all of the contact, as that may be only 11 Å thick", "the search is short and can miss the lowest arrangement, and the barriers have no image lowering or band bending", "the k-mesh is shifted to leave out the zone's centre, so states at a band's very edge aren't sampled; a negative barrier means that the Fermi level lies in the band, and its size is rough", "VASP supplied the band edges' small steps from the k-mesh to the true extrema, and the spin–orbit shift", "the two mixed elements' chemical potentials differ as the energies of formation of AlN and GaN do, or as nearly as the contact allows", "in choosing the cells, any more or less N than a stoichiometric face has was priced at whichever end of the semiconductor's range of chemical potentials favours it least", "AlGaN₂ is an ordered crystal, which stands for the alloy with equal parts", "the search could add or remove outer atoms, so the element that meets the contact needn't be the one that usually ends this face"], "electron_barrier_eV": 3.16, "hole_barrier_eV": 1.02, "hse06_band_gap_eV": 4.18, "interface_energy_J_per_m2": 2.35, "interface_energy_with_no_reservoir_J_per_m2": 2.35, "values_are": "means over the cells", "cells_without_a_result": 0, "barrier_standard_error_eV": 0.19, "barrier_standard_error_is": "from the 0.27 eV by which such a contact's cells usually scatter", "chemical_potentials_against_the_elements_eV": {"Al": -2.6, "Ga": -0.65, "N": -0.65, "Cu": 0.0}, "cells": [{"contact_face": "(110)", "contact_strains_percent": [0.0, -5.3], "area_angstrom2": 68.5, "formula": "Al40Cu78Ga32N72", "electron_barrier_eV": 3.14, "hole_barrier_eV": 1.05, "interface_energy_J_per_m2": 2.67, "rough_electron_barrier_at_the_opposite_face_eV": 0.99, "k_mesh": [4, 4, 1], "largest_force_eV_per_angstrom": 0.104, "relaxation_settled": true, "thickest_mixed_layer_angstrom": 0.0, "contact_atoms": 78, "contact_atoms_over_3.6_angstrom_from_the_semiconductors": 48, "structure_from_the_learned_potential": {"lattice_angstrom": [[6.291, 5.448, 0.0], [-6.291, 5.448, 0.0], [-2.365, -1.463, 36.303]], "species": ["Cu", "Cu", "Cu", "Cu", "Cu", "Cu", "Cu", "Cu", "Cu", "Cu", "Cu", "Cu", "Cu", "Cu", "Cu", "Cu", "Cu", "Cu", "Cu", "Cu", "Cu", "Cu", "Cu", "Al", "Al", "Al", "N", "N", "Al", "Al", "N", "N", "N", "Al", "Al", "N", "N", "Al", "N", "Ga", "Ga", "N", "N", "N", "Ga", "Ga", "Ga", "N", "N", "Ga", "N", "N", "N", "Ga", "Ga", "Al", "Al", "Al", "Al", "Al", "Al", "Al", "Al", "N", "N", "N", "N", "N", "N", "N", "N", "Ga", "Ga", "Ga", "Ga", "Ga", "Ga", "Ga", "Ga", "N", "N", "N", "N", "N", "N", "N", "N", "Al", "Al", "Al", "Al", "Al", "Al", "Al", "Al", "N", "N", "N", "N", "N", "N", "N", "N", "Ga", "Ga", "Ga", "Ga", "Ga", "Ga", "Ga", "Ga", "N", "N", "N", "N", "N", "N", "N", "N", "Al", "Al", "Al", "Al", "Al", "Al", "Al", "Al", "N", "N", "N", "N", "N", "N", "N", "N", "Ga", "Ga", "Ga", "Ga", "Ga", "Ga", "Ga", "Ga", "N", "N", "N", "N", "N", "N", "N", "N", "Al", "Al", "Al", "Al", "Al", "Al", "Al", "Al", "N", "N", "N", "N", "N", "N", "N", "N", "Cu", "Cu", "Cu", "Cu", "Cu", "Cu", "Cu", "Cu", "Cu", "Cu", "Cu", "Cu", "Cu", "Cu", "Cu", "Cu", "Cu", "Cu", "Cu", "Cu", "Cu", "Cu", "Cu", "Cu", "Cu", "Cu", "Cu", "Cu", "Cu", "Cu", "Cu", "Cu", "Cu", "Cu", "Cu", "Cu", "Cu", "Cu", "Cu", "Cu", "Cu", "Cu", "Cu", "Cu", "Cu", "Cu", "Cu", "Cu", "Cu", "Cu", "Cu", "Cu", "Cu", "Cu", "Cu"], "cartesian_positions_angstrom": [[2.394, 4.851, -15.1], [-3.09, 6.884, -15.087], [0.783, 0.779, -15.064], [4.73, 5.555, -15.043], [-0.02, 4.176, -15.054], [-0.735, 7.515, -15.056], [-2.402, 3.524, -15.001], [1.562, 8.263, -14.879], [1.605, 2.817, -13.878], [-0.886, 2.12, -13.746], [0.129, 9.716, -13.544], [3.043, 6.857, -13.58], [4.091, 3.535, -13.803], [-3.904, 5.01, -13.648], [0.798, 6.049, -13.647], [-1.533, 5.487, -13.534], [2.395, 4.66, -12.567], [-3.03, 7.112, -12.566], [-0.553, 7.62, -12.61], [-2.547, 3.461, -12.519], [0.832, 1.006, -12.502], [0.009, 3.897, -12.426], [4.728, 5.572, -12.469], [-3.144, 5.473, -10.587], [1.618, 2.724, -10.55], [0.017, 5.5, -10.535], [-3.159, 3.626, -10.052], [-0.007, 9.067, -9.907], [-1.599, 8.149, -10.458], [3.153, 5.451, -10.398], [0.035, 3.644, -9.943], [4.717, 6.367, -9.861], [-4.721, 6.343, -9.918], [1.526, 8.156, -10.57], [-1.516, 2.698, -10.475], [1.578, 6.381, -9.92], [-1.573, 6.321, -9.893], [-0.022, 10.872, -10.421], [3.151, 3.624, -9.866], [-4.715, 6.354, -7.917], [-1.573, 6.34, -7.916], [-1.574, 2.744, -7.307], [0.003, 10.889, -7.283], [1.583, 8.177, -7.294], [1.568, 6.366, -7.918], [3.144, 3.62, -7.886], [4.718, 6.359, -7.87], [-1.568, 8.159, -7.278], [1.567, 2.715, -7.276], [0.016, 3.64, -7.922], [3.136, 5.448, -7.282], [-3.149, 5.437, -7.295], [0.007, 5.449, -7.284], [-3.152, 3.636, -7.956], [0.001, 9.069, -7.906], [-3.144, 5.444, -5.377], [-1.57, 8.167, -5.368], [-1.573, 2.733, -5.379], [0.002, 5.448, -5.372], [1.579, 8.173, -5.374], [0.004, -0.002, -5.37], [1.572, 2.721, -5.366], [3.143, 5.449, -5.369], [-4.716, 6.352, -4.82], [3.145, 3.631, -4.821], [-3.145, 3.631, -4.821], [-1.574, 6.351, -4.822], [0.003, 9.077, -4.822], [4.719, 6.36, -4.829], [0.0, 3.632, -4.822], [1.572, 6.358, -4.821], [-4.718, 6.356, -2.846], [3.145, 3.632, -2.846], [-3.145, 3.632, -2.846], [-1.573, 6.356, -2.846], [0.0, 9.08, -2.846], [4.718, 6.356, -2.846], [0.0, 3.632, -2.846], [1.573, 6.356, -2.846], [-3.145, 5.448, -2.178], [-1.573, 8.172, -2.178], [-1.573, 2.724, -2.178], [0.0, 5.448, -2.178], [1.573, 8.172, -2.178], [0.0, 0.0, -2.178], [1.573, 2.724, -2.178], [3.145, 5.448, -2.178], [-3.145, 5.448, -0.286], [-1.573, 8.172, -0.286], [-1.573, 2.724, -0.286], [0.0, 5.448, -0.286], [1.573, 8.172, -0.286], [0.0, 0.0, -0.286], [1.573, 2.724, -0.286], [3.145, 5.448, -0.286], [-4.718, 6.356, 0.286], [3.145, 3.632, 0.286], [-3.145, 3.632, 0.286], [-1.573, 6.356, 0.286], [0.0, 9.08, 0.286], [4.718, 6.356, 0.286], [0.0, 3.632, 0.286], [1.573, 6.356, 0.286], [-4.718, 6.356, 2.252], [3.145, 3.632, 2.252], [-3.145, 3.632, 2.252], [-1.573, 6.356, 2.252], [0.0, 9.08, 2.252], [4.718, 6.356, 2.252], [0.0, 3.632, 2.252], [1.573, 6.356, 2.252], [-3.145, 5.448, 2.919], [-1.573, 8.172, 2.919], [-1.573, 2.724, 2.919], [0.0, 5.448, 2.919], [1.573, 8.172, 2.919], [0.0, 0.0, 2.919], [1.573, 2.724, 2.919], [3.145, 5.448, 2.919], [-3.148, 5.447, 4.818], [-1.571, 8.174, 4.819], [-1.574, 2.722, 4.819], [0.004, 5.447, 4.818], [1.576, 8.171, 4.821], [-0.001, 0.002, 4.823], [1.574, 2.727, 4.818], [3.149, 5.449, 4.819], [-4.72, 6.361, 5.383], [3.146, 3.635, 5.387], [-3.144, 3.631, 5.388], [-1.573, 6.354, 5.369], [0.004, 9.08, 5.383], [4.716, 6.357, 5.398], [-0.004, 3.629, 5.38], [1.578, 6.353, 5.386], [-1.578, 6.35, 7.328], [-4.727, 6.373, 7.353], [1.593, 6.343, 7.359], [-0.014, 3.628, 7.345], [3.148, 3.643, 7.36], [-3.146, 3.631, 7.362], [0.014, 9.077, 7.354], [4.713, 6.36, 7.38], [-0.003, 5.448, 7.972], [-1.569, 8.16, 7.974], [-3.156, 5.458, 7.984], [1.563, 2.748, 8.007], [0.003, -0.0, 8.001], [1.582, 8.156, 8.007], [-1.576, 2.734, 8.038], [3.155, 5.44, 8.056], [0.006, 5.455, 9.854], [-1.545, 8.143, 9.86], [-3.173, 5.484, 9.88], [1.565, 2.786, 9.91], [0.006, 0.006, 9.907], [1.586, 8.131, 9.92], [-1.58, 2.745, 9.964], [3.174, 5.426, 10.003], [0.014, 9.066, 10.375], [-1.581, 6.327, 10.441], [-4.734, 6.4, 10.417], [-0.023, 3.675, 10.528], [-3.173, 3.666, 10.444], [1.573, 6.318, 10.452], [3.188, 3.587, 10.472], [4.739, 6.369, 10.462], [-1.428, 5.02, 12.014], [-2.554, 8.182, 12.188], [1.437, 1.662, 12.214], [-3.81, 4.078, 12.233], [1.125, 5.687, 12.225], [-0.02, 8.88, 12.265], [-1.072, 1.138, 12.29], [0.007, 3.42, 13.189], [-0.775, 6.854, 13.478], [-3.114, 6.09, 13.522], [-2.312, 2.776, 13.53], [1.619, 7.571, 13.552], [-5.542, 5.332, 13.588], [4.65, 4.666, 13.578], [2.32, 4.04, 13.546], [1.54, 2.019, 14.706], [0.794, 5.452, 14.712], [-0.785, 1.358, 14.73], [-1.517, 4.757, 14.708], [3.148, 6.132, 14.741], [-2.379, 8.118, 14.793], [-3.909, 4.082, 14.81], [-0.013, 8.808, 14.828], [1.58, 7.458, 16.108], [-5.508, 5.438, 16.108], [4.712, 4.764, 16.101], [-2.347, 2.701, 16.076], [-3.144, 6.107, 16.078], [0.013, 3.397, 16.02], [-0.784, 6.772, 16.101], [2.36, 4.086, 16.082], [-3.929, 4.058, 17.368], [1.578, 2.039, 17.342], [-0.778, 1.359, 17.359], [-1.564, 4.739, 17.345], [-2.362, 8.156, 17.388], [0.789, 5.428, 17.381], [-0.006, 8.827, 17.384], [3.149, 6.116, 17.392], [-3.138, 6.098, 18.655], [2.362, 4.075, 18.699], [0.015, 3.398, 18.648], [-0.793, 6.788, 18.705], [4.714, 4.746, 18.681], [1.564, 7.477, 18.689], [-5.502, 5.422, 18.658], [-2.352, 2.715, 18.663], [-2.356, 8.13, 20.032], [3.135, 6.141, 19.982], [0.778, 5.468, 20.023], [-0.017, 8.826, 19.991], [-0.78, 1.349, 19.929], [-3.928, 4.053, 19.959], [1.593, 2.008, 19.944], [-1.553, 4.747, 19.971]]}, "structure_relaxed_in_r2scan": {"lattice_angstrom": [[6.291, 5.448, 0.0], [-6.291, 5.448, 0.0], [-2.398, -1.464, 36.426]], "species": ["Cu", "Cu", "Cu", "Cu", "Cu", "Cu", "Cu", "Cu", "Cu", "Cu", "Cu", "Cu", "Cu", "Cu", "Cu", "Cu", "Cu", "Cu", "Cu", "Cu", "Cu", "Cu", "Cu", "Al", "Al", "Al", "N", "N", "Al", "Al", "N", "N", "N", "Al", "Al", "N", "N", "Al", "N", "Ga", "Ga", "N", "N", "N", "Ga", "Ga", "Ga", "N", "N", "Ga", "N", "N", "N", "Ga", "Ga", "Al", "Al", "Al", "Al", "Al", "Al", "Al", "Al", "N", "N", "N", "N", "N", "N", "N", "N", "Ga", "Ga", "Ga", "Ga", "Ga", "Ga", "Ga", "Ga", "N", "N", "N", "N", "N", "N", "N", "N", "Al", "Al", "Al", "Al", "Al", "Al", "Al", "Al", "N", "N", "N", "N", "N", "N", "N", "N", "Ga", "Ga", "Ga", "Ga", "Ga", "Ga", "Ga", "Ga", "N", "N", "N", "N", "N", "N", "N", "N", "Al", "Al", "Al", "Al", "Al", "Al", "Al", "Al", "N", "N", "N", "N", "N", "N", "N", "N", "Ga", "Ga", "Ga", "Ga", "Ga", "Ga", "Ga", "Ga", "N", "N", "N", "N", "N", "N", "N", "N", "Al", "Al", "Al", "Al", "Al", "Al", "Al", "Al", "N", "N", "N", "N", "N", "N", "N", "N", "Cu", "Cu", "Cu", "Cu", "Cu", "Cu", "Cu", "Cu", "Cu", "Cu", "Cu", "Cu", "Cu", "Cu", "Cu", "Cu", "Cu", "Cu", "Cu", "Cu", "Cu", "Cu", "Cu", "Cu", "Cu", "Cu", "Cu", "Cu", "Cu", "Cu", "Cu", "Cu", "Cu", "Cu", "Cu", "Cu", "Cu", "Cu", "Cu", "Cu", "Cu", "Cu", "Cu", "Cu", "Cu", "Cu", "Cu", "Cu", "Cu", "Cu", "Cu", "Cu", "Cu", "Cu", "Cu"], "cartesian_positions_angstrom": [[2.414, 4.85, -15.166], [-3.073, 6.882, -15.15], [0.815, 0.775, -15.14], [4.761, 5.544, -15.124], [0.018, 4.19, -15.147], [-0.71, 7.535, -15.129], [-2.365, 3.526, -15.111], [1.589, 8.278, -14.945], [1.622, 2.811, -13.922], [-0.827, 2.128, -13.844], [0.125, 9.701, -13.628], [3.096, 6.87, -13.705], [4.08, 3.519, -13.871], [-3.882, 4.976, -13.713], [0.822, 6.099, -13.726], [-1.519, 5.512, -13.67], [2.41, 4.696, -12.63], [-3.041, 7.079, -12.579], [-0.6, 7.61, -12.658], [-2.441, 3.466, -12.626], [0.841, 0.962, -12.564], [0.026, 3.968, -12.527], [4.741, 5.587, -12.538], [-3.153, 5.477, -10.572], [1.602, 2.722, -10.562], [0.011, 5.475, -10.535], [-3.172, 3.637, -9.988], [-0.021, 9.074, -9.904], [-1.609, 8.138, -10.49], [3.152, 5.448, -10.441], [0.024, 3.635, -9.917], [4.709, 6.375, -9.859], [-4.729, 6.349, -9.899], [1.53, 8.168, -10.466], [-1.54, 2.718, -10.484], [1.572, 6.376, -9.91], [-1.571, 6.318, -9.884], [-0.029, 10.888, -10.452], [3.144, 3.625, -9.873], [-4.721, 6.357, -7.927], [-1.574, 6.341, -7.927], [-1.578, 2.742, -7.292], [-0.003, 10.892, -7.274], [1.576, 8.177, -7.29], [1.568, 6.358, -7.923], [3.139, 3.62, -7.912], [4.713, 6.361, -7.892], [-1.574, 8.16, -7.274], [1.566, 2.718, -7.269], [0.012, 3.635, -7.932], [3.137, 5.445, -7.275], [-3.152, 5.443, -7.282], [0.004, 5.446, -7.276], [-3.152, 3.642, -7.952], [-0.011, 9.075, -7.916], [-3.147, 5.445, -5.376], [-1.574, 8.167, -5.372], [-1.575, 2.73, -5.379], [0.0, 5.447, -5.373], [1.574, 8.173, -5.378], [0.0, -0.001, -5.371], [1.57, 2.722, -5.369], [3.142, 5.447, -5.371], [-4.718, 6.354, -4.817], [3.145, 3.631, -4.817], [-3.146, 3.631, -4.819], [-1.574, 6.352, -4.818], [0.0, 9.078, -4.82], [4.717, 6.359, -4.823], [-0.002, 3.632, -4.817], [1.572, 6.358, -4.819], [-4.718, 6.356, -2.846], [3.145, 3.632, -2.846], [-3.145, 3.632, -2.846], [-1.573, 6.356, -2.846], [0.0, 9.08, -2.846], [4.718, 6.356, -2.846], [0.0, 3.632, -2.846], [1.573, 6.356, -2.846], [-3.145, 5.448, -2.178], [-1.573, 8.172, -2.178], [-1.573, 2.724, -2.178], [0.0, 5.448, -2.178], [1.573, 8.172, -2.178], [0.0, 0.0, -2.178], [1.573, 2.724, -2.178], [3.145, 5.448, -2.178], [-3.145, 5.448, -0.286], [-1.573, 8.172, -0.286], [-1.573, 2.724, -0.286], [0.0, 5.448, -0.286], [1.573, 8.172, -0.286], [0.0, 0.0, -0.286], [1.573, 2.724, -0.286], [3.145, 5.448, -0.286], [-4.718, 6.356, 0.286], [3.145, 3.632, 0.286], [-3.145, 3.632, 0.286], [-1.573, 6.356, 0.286], [0.0, 9.08, 0.286], [4.718, 6.356, 0.286], [0.0, 3.632, 0.286], [1.573, 6.356, 0.286], [-4.718, 6.356, 2.252], [3.145, 3.632, 2.252], [-3.145, 3.632, 2.252], [-1.573, 6.356, 2.252], [0.0, 9.08, 2.252], [4.718, 6.356, 2.252], [0.0, 3.632, 2.252], [1.573, 6.356, 2.252], [-3.145, 5.448, 2.919], [-1.573, 8.172, 2.919], [-1.573, 2.724, 2.919], [0.0, 5.448, 2.919], [1.573, 8.172, 2.919], [0.0, 0.0, 2.919], [1.573, 2.724, 2.919], [3.145, 5.448, 2.919], [-3.148, 5.446, 4.817], [-1.57, 8.174, 4.818], [-1.575, 2.721, 4.817], [0.003, 5.445, 4.817], [1.576, 8.169, 4.819], [-0.002, 0.002, 4.822], [1.574, 2.726, 4.816], [3.15, 5.448, 4.818], [-4.719, 6.361, 5.377], [3.146, 3.634, 5.381], [-3.144, 3.63, 5.382], [-1.572, 6.354, 5.363], [0.006, 9.079, 5.377], [4.716, 6.358, 5.393], [-0.003, 3.627, 5.375], [1.579, 6.351, 5.381], [-1.575, 6.348, 7.32], [-4.728, 6.372, 7.345], [1.598, 6.341, 7.352], [-0.012, 3.626, 7.339], [3.151, 3.639, 7.352], [-3.144, 3.627, 7.353], [0.017, 9.075, 7.347], [4.715, 6.358, 7.374], [0.002, 5.446, 7.962], [-1.564, 8.158, 7.964], [-3.155, 5.455, 7.97], [1.566, 2.745, 8.0], [0.005, -0.003, 7.993], [1.586, 8.153, 8.002], [-1.575, 2.73, 8.034], [3.159, 5.436, 8.048], [0.012, 5.445, 9.844], [-1.54, 8.134, 9.848], [-3.17, 5.484, 9.86], [1.564, 2.784, 9.903], [0.008, -0.001, 9.897], [1.591, 8.128, 9.912], [-1.576, 2.745, 9.959], [3.181, 5.417, 9.99], [0.018, 9.062, 10.372], [-1.575, 6.317, 10.42], [-4.73, 6.397, 10.407], [-0.02, 3.672, 10.525], [-3.169, 3.671, 10.449], [1.578, 6.311, 10.446], [3.195, 3.575, 10.47], [4.741, 6.367, 10.46], [-1.439, 5.055, 12.02], [-2.588, 8.178, 12.194], [1.422, 1.614, 12.21], [-3.825, 4.114, 12.221], [1.167, 5.73, 12.235], [-0.033, 8.873, 12.255], [-1.093, 1.113, 12.292], [0.01, 3.432, 13.113], [-0.774, 6.864, 13.491], [-3.117, 6.091, 13.548], [-2.313, 2.798, 13.521], [1.612, 7.61, 13.578], [-5.556, 5.313, 13.616], [4.646, 4.642, 13.605], [2.306, 4.042, 13.568], [1.528, 2.024, 14.711], [0.792, 5.461, 14.726], [-0.793, 1.371, 14.736], [-1.508, 4.753, 14.717], [3.144, 6.146, 14.729], [-2.39, 8.112, 14.817], [-3.901, 4.092, 14.838], [-0.02, 8.806, 14.865], [1.581, 7.456, 16.134], [-5.511, 5.45, 16.14], [4.709, 4.784, 16.125], [-2.351, 2.699, 16.098], [-3.145, 6.11, 16.116], [0.011, 3.398, 16.05], [-0.784, 6.769, 16.134], [2.36, 4.097, 16.104], [-3.934, 4.062, 17.397], [1.579, 2.047, 17.374], [-0.78, 1.369, 17.392], [-1.569, 4.735, 17.37], [-2.36, 8.165, 17.411], [0.788, 5.427, 17.411], [-0.007, 8.836, 17.411], [3.147, 6.12, 17.423], [-3.143, 6.1, 18.689], [2.36, 4.08, 18.732], [0.012, 3.404, 18.695], [-0.793, 6.793, 18.732], [4.714, 4.748, 18.72], [1.566, 7.484, 18.714], [-5.508, 5.428, 18.7], [-2.349, 2.719, 18.698], [-2.362, 8.13, 20.065], [3.138, 6.138, 20.017], [0.776, 5.473, 20.066], [-0.022, 8.826, 20.03], [-0.781, 1.349, 19.988], [-3.932, 4.065, 20.004], [1.585, 2.012, 19.992], [-1.554, 4.763, 20.01]]}}, {"contact_face": "(111)", "contact_strains_percent": [-5.0, -5.0], "area_angstrom2": 60.0, "formula": "Al35Cu80Ga28N63", "electron_barrier_eV": 3.18, "hole_barrier_eV": 1.0, "interface_energy_J_per_m2": 2.03, "rough_electron_barrier_at_the_opposite_face_eV": 1.71, "k_mesh": [4, 4, 1], "largest_force_eV_per_angstrom": 0.088, "relaxation_settled": true, "thickest_mixed_layer_angstrom": 0.0, "contact_atoms": 80, "contact_atoms_over_3.6_angstrom_from_the_semiconductors": 60, "structure_from_the_learned_potential": {"lattice_angstrom": [[6.291, 5.448, 0.0], [-7.864, 2.724, 0.0], [4.118, 1.868, 37.921]], "species": ["Cu", "Cu", "Cu", "Cu", "Cu", "Cu", "Cu", "Cu", "Cu", "Cu", "Cu", "Cu", "Cu", "Cu", "Cu", "Cu", "Cu", "Cu", "Cu", "Cu", "Cu", "Cu", "Cu", "Cu", "Al", "Al", "Al", "Al", "Al", "Al", "Al", "N", "N", "N", "N", "N", "N", "N", "Ga", "Ga", "Ga", "Ga", "Ga", "Ga", "Ga", "N", "N", "N", "N", "N", "N", "N", "Al", "Al", "Al", "Al", "Al", "Al", "Al", "N", "N", "N", "N", "N", "N", "N", "Ga", "Ga", "Ga", "Ga", "Ga", "Ga", "Ga", "N", "N", "N", "N", "N", "N", "N", "Al", "Al", "Al", "Al", "Al", "Al", "Al", "N", "N", "N", "N", "N", "N", "N", "Ga", "Ga", "Ga", "Ga", "Ga", "Ga", "Ga", "N", "N", "N", "N", "N", "N", "N", "Al", "Al", "Al", "Al", "Al", "Al", "Al", "N", "N", "N", "N", "N", "N", "N", "Ga", "Ga", "Ga", "Ga", "Ga", "Ga", "Ga", "N", "N", "N", "N", "N", "N", "N", "Al", "Al", "Al", "Al", "Al", "Al", "Al", "N", "N", "N", "N", "N", "N", "N", "Cu", "Cu", "Cu", "Cu", "Cu", "Cu", "Cu", "Cu", "Cu", "Cu", "Cu", "Cu", "Cu", "Cu", "Cu", "Cu", "Cu", "Cu", "Cu", "Cu", "Cu", "Cu", "Cu", "Cu", "Cu", "Cu", "Cu", "Cu", "Cu", "Cu", "Cu", "Cu", "Cu", "Cu", "Cu", "Cu", "Cu", "Cu", "Cu", "Cu", "Cu", "Cu", "Cu", "Cu", "Cu", "Cu", "Cu", "Cu", "Cu", "Cu", "Cu", "Cu", "Cu", "Cu", "Cu", "Cu"], "cartesian_positions_angstrom": [[1.822, 6.794, -15.083], [-3.673, 3.631, -15.076], [-6.05, 3.176, -15.082], [2.61, 2.714, -15.023], [-0.534, 6.352, -15.027], [-2.113, 1.812, -15.022], [-2.885, 5.903, -14.991], [3.394, 4.977, -14.995], [5.744, 5.449, -14.994], [1.038, 4.521, -14.982], [-1.312, 4.088, -14.973], [0.239, 2.269, -14.974], [-4.73, 2.717, -13.029], [-0.792, 7.717, -12.909], [-3.942, 4.981, -12.902], [3.126, 6.352, -12.906], [0.77, 5.902, -12.9], [-2.374, 3.166, -12.889], [1.57, 1.81, -12.893], [4.707, 4.535, -12.783], [-1.586, 5.442, -12.782], [2.348, 4.083, -12.785], [-0.795, 1.356, -12.781], [-0.011, 3.626, -12.671], [-4.716, 2.721, -10.518], [-0.009, 5.44, -10.503], [-3.138, 5.453, -10.505], [3.151, 5.436, -10.505], [6.282, 5.447, -10.505], [-1.562, 2.714, -10.501], [1.576, 2.732, -10.502], [1.571, 6.352, -9.928], [-3.143, 3.626, -9.927], [-6.288, 3.631, -9.928], [0.001, 3.629, -9.904], [-1.57, 6.355, -9.902], [-1.574, 0.905, -9.901], [3.148, 3.627, -9.902], [1.573, 6.355, -7.931], [-3.145, 3.63, -7.93], [-6.29, 3.63, -7.931], [-1.572, 6.355, -7.916], [3.146, 3.63, -7.916], [-1.573, 0.907, -7.915], [0.001, 3.63, -7.91], [-4.718, 2.722, -7.29], [0.002, 0.0, -7.283], [-3.145, 5.444, -7.283], [1.573, 2.72, -7.282], [3.143, 5.448, -7.283], [0.003, 5.448, -7.282], [-1.575, 2.724, -7.282], [-4.717, 2.723, -5.38], [-3.144, 5.446, -5.375], [-1.573, 2.724, -5.374], [0.002, 5.448, -5.375], [0.002, -0.0, -5.375], [1.574, 2.722, -5.374], [3.145, 5.448, -5.375], [-6.29, 3.63, -4.816], [3.146, 3.631, -4.817], [-3.146, 3.63, -4.816], [-1.573, 6.355, -4.817], [-1.572, 0.906, -4.817], [0.0, 3.631, -4.817], [1.573, 6.356, -4.816], [-6.291, 3.632, -2.846], [3.145, 3.632, -2.846], [-3.145, 3.632, -2.846], [-1.573, 6.356, -2.846], [-1.573, 0.908, -2.846], [0.0, 3.632, -2.846], [1.573, 6.356, -2.846], [-4.718, 2.724, -2.178], [-3.145, 5.448, -2.178], [-1.573, 2.724, -2.178], [0.0, 5.448, -2.178], [0.0, 0.0, -2.178], [1.573, 2.724, -2.178], [3.145, 5.448, -2.178], [-4.718, 2.724, -0.286], [-3.145, 5.448, -0.286], [-1.573, 2.724, -0.286], [0.0, 5.448, -0.286], [0.0, 0.0, -0.286], [1.573, 2.724, -0.286], [3.145, 5.448, -0.286], [-6.291, 3.632, 0.286], [3.145, 3.632, 0.286], [-3.145, 3.632, 0.286], [-1.573, 6.356, 0.286], [-1.573, 0.908, 0.286], [0.0, 3.632, 0.286], [1.573, 6.356, 0.286], [-6.291, 3.632, 2.252], [3.145, 3.632, 2.252], [-3.145, 3.632, 2.252], [-1.573, 6.356, 2.252], [-1.573, 0.908, 2.252], [0.0, 3.632, 2.252], [1.573, 6.356, 2.252], [-4.718, 2.724, 2.919], [-3.145, 5.448, 2.919], [-1.573, 2.724, 2.919], [0.0, 5.448, 2.919], [0.0, 0.0, 2.919], [1.573, 2.724, 2.919], [3.145, 5.448, 2.919], [-4.718, 2.725, 4.816], [-3.144, 5.448, 4.822], [-1.572, 2.724, 4.822], [0.002, 5.448, 4.816], [0.003, -0.001, 4.821], [1.574, 2.724, 4.821], [3.146, 5.449, 4.818], [-6.288, 3.631, 5.387], [3.145, 3.634, 5.382], [-3.149, 3.63, 5.384], [-1.568, 6.353, 5.385], [-1.573, 0.906, 5.382], [0.0, 3.635, 5.386], [1.572, 6.357, 5.387], [1.567, 6.362, 7.356], [3.143, 3.636, 7.351], [-1.574, 0.908, 7.352], [-3.152, 3.627, 7.356], [-1.562, 6.353, 7.357], [0.001, 3.638, 7.359], [-6.284, 3.629, 7.361], [-3.144, 5.451, 7.983], [-1.575, 2.725, 7.988], [-1.572, 8.171, 7.992], [1.573, 2.724, 7.996], [3.134, 5.455, 8.01], [0.01, 5.453, 8.038], [-4.718, 2.716, 8.039], [-3.144, 5.445, 9.882], [-7.858, 2.726, 9.894], [-1.576, 2.726, 9.894], [1.568, 2.726, 9.904], [3.152, 5.437, 9.909], [0.004, 5.429, 9.958], [-4.7, 2.734, 9.962], [-1.574, 0.906, 10.404], [3.144, 3.625, 10.411], [-3.131, 3.642, 10.424], [-1.57, 6.365, 10.433], [-0.004, 3.618, 10.428], [-6.292, 3.629, 10.439], [1.57, 6.361, 10.593], [-1.277, 0.95, 12.291], [-2.042, 6.384, 12.296], [-2.963, 3.915, 12.303], [3.215, 3.403, 12.31], [-0.225, 3.409, 12.31], [1.388, 1.261, 12.316], [0.378, 6.955, 12.296], [2.546, 5.938, 12.358], [-0.081, 1.875, 14.291], [-3.232, 5.486, 14.291], [5.421, 5.042, 14.33], [2.271, 2.333, 14.359], [-4.05, 3.226, 14.353], [-1.648, 3.678, 14.352], [-2.458, 1.429, 14.356], [-0.853, 5.938, 14.352], [0.733, 4.149, 14.395], [3.079, 4.615, 14.405], [-6.394, 2.765, 14.407], [1.481, 6.416, 14.471], [2.804, 5.957, 16.544], [-0.349, 3.226, 16.49], [-2.712, 2.777, 16.491], [-5.069, 2.33, 16.542], [-1.139, 7.31, 16.511], [0.434, 5.497, 16.53], [-1.925, 5.044, 16.483], [-4.282, 4.596, 16.494], [1.221, 1.416, 16.503], [-1.131, 0.957, 16.48], [4.376, 4.131, 16.502], [2.018, 3.686, 16.521], [-3.752, 1.871, 18.657], [-0.614, 4.587, 18.619], [-2.974, 4.138, 18.622], [-5.331, 3.687, 18.652], [0.175, 0.5, 18.638], [0.177, 6.862, 18.647], [-2.186, 6.404, 18.635], [3.318, 3.23, 18.645], [0.959, 2.771, 18.63], [-1.398, 2.314, 18.618], [4.111, 5.496, 18.649], [1.75, 5.046, 18.653], [-4.019, 3.232, 20.779], [-0.873, 5.951, 20.739], [-3.242, 5.5, 20.762], [2.266, 2.318, 20.778], [-0.088, 1.854, 20.756], [-6.376, 2.771, 20.78], [5.415, 5.038, 20.782], [3.058, 4.592, 20.788], [0.699, 4.133, 20.738], [-1.663, 3.678, 20.728], [-2.441, 1.409, 20.782], [1.494, 6.411, 20.774]]}, "structure_relaxed_in_r2scan": {"lattice_angstrom": [[6.291, 5.448, 0.0], [-7.864, 2.724, 0.0], [4.14, 1.797, 37.965]], "species": ["Cu", "Cu", "Cu", "Cu", "Cu", "Cu", "Cu", "Cu", "Cu", "Cu", "Cu", "Cu", "Cu", "Cu", "Cu", "Cu", "Cu", "Cu", "Cu", "Cu", "Cu", "Cu", "Cu", "Cu", "Al", "Al", "Al", "Al", "Al", "Al", "Al", "N", "N", "N", "N", "N", "N", "N", "Ga", "Ga", "Ga", "Ga", "Ga", "Ga", "Ga", "N", "N", "N", "N", "N", "N", "N", "Al", "Al", "Al", "Al", "Al", "Al", "Al", "N", "N", "N", "N", "N", "N", "N", "Ga", "Ga", "Ga", "Ga", "Ga", "Ga", "Ga", "N", "N", "N", "N", "N", "N", "N", "Al", "Al", "Al", "Al", "Al", "Al", "Al", "N", "N", "N", "N", "N", "N", "N", "Ga", "Ga", "Ga", "Ga", "Ga", "Ga", "Ga", "N", "N", "N", "N", "N", "N", "N", "Al", "Al", "Al", "Al", "Al", "Al", "Al", "N", "N", "N", "N", "N", "N", "N", "Ga", "Ga", "Ga", "Ga", "Ga", "Ga", "Ga", "N", "N", "N", "N", "N", "N", "N", "Al", "Al", "Al", "Al", "Al", "Al", "Al", "N", "N", "N", "N", "N", "N", "N", "Cu", "Cu", "Cu", "Cu", "Cu", "Cu", "Cu", "Cu", "Cu", "Cu", "Cu", "Cu", "Cu", "Cu", "Cu", "Cu", "Cu", "Cu", "Cu", "Cu", "Cu", "Cu", "Cu", "Cu", "Cu", "Cu", "Cu", "Cu", "Cu", "Cu", "Cu", "Cu", "Cu", "Cu", "Cu", "Cu", "Cu", "Cu", "Cu", "Cu", "Cu", "Cu", "Cu", "Cu", "Cu", "Cu", "Cu", "Cu", "Cu", "Cu", "Cu", "Cu", "Cu", "Cu", "Cu", "Cu"], "cartesian_positions_angstrom": [[1.816, 6.81, -15.108], [-3.676, 3.649, -15.09], [-6.054, 3.194, -15.103], [2.607, 2.73, -15.039], [-0.538, 6.373, -15.054], [-2.12, 1.834, -15.042], [-2.887, 5.923, -15.008], [3.39, 4.993, -15.015], [5.738, 5.472, -15.018], [1.035, 4.541, -15.016], [-1.319, 4.11, -15.001], [0.235, 2.29, -15.004], [-4.731, 2.706, -13.035], [-0.798, 7.708, -12.932], [-3.939, 4.972, -12.914], [3.122, 6.337, -12.939], [0.767, 5.886, -12.912], [-2.372, 3.156, -12.893], [1.566, 1.8, -12.91], [4.704, 4.522, -12.788], [-1.584, 5.43, -12.788], [2.344, 4.067, -12.808], [-0.802, 1.345, -12.808], [-0.012, 3.614, -12.7], [-4.714, 2.724, -10.518], [-0.009, 5.438, -10.5], [-3.136, 5.453, -10.511], [3.15, 5.438, -10.513], [6.287, 5.445, -10.513], [-1.558, 2.722, -10.496], [1.575, 2.735, -10.5], [1.574, 6.354, -9.917], [-3.142, 3.629, -9.91], [-6.288, 3.632, -9.916], [0.004, 3.63, -9.878], [-1.569, 6.357, -9.889], [-1.572, 0.906, -9.899], [3.15, 3.629, -9.893], [1.574, 6.355, -7.941], [-3.145, 3.63, -7.937], [-6.289, 3.63, -7.94], [-1.571, 6.354, -7.925], [3.147, 3.631, -7.926], [-1.571, 0.906, -7.928], [0.002, 3.63, -7.915], [-4.718, 2.722, -7.28], [0.003, 0.0, -7.274], [-3.144, 5.444, -7.273], [1.576, 2.719, -7.272], [3.145, 5.448, -7.276], [0.004, 5.449, -7.272], [-1.575, 2.722, -7.273], [-4.718, 2.723, -5.38], [-3.145, 5.446, -5.376], [-1.574, 2.723, -5.376], [0.002, 5.448, -5.375], [0.002, -0.0, -5.377], [1.574, 2.721, -5.375], [3.145, 5.448, -5.377], [-6.289, 3.63, -4.811], [3.146, 3.632, -4.811], [-3.146, 3.631, -4.811], [-1.572, 6.355, -4.812], [-1.572, 0.907, -4.812], [0.001, 3.631, -4.812], [1.574, 6.356, -4.811], [-6.291, 3.632, -2.846], [3.145, 3.632, -2.846], [-3.145, 3.632, -2.846], [-1.573, 6.356, -2.846], [-1.573, 0.908, -2.846], [0.0, 3.632, -2.846], [1.573, 6.356, -2.846], [-4.718, 2.724, -2.178], [-3.145, 5.448, -2.178], [-1.573, 2.724, -2.178], [0.0, 5.448, -2.178], [0.0, 0.0, -2.178], [1.573, 2.724, -2.178], [3.145, 5.448, -2.178], [-4.718, 2.724, -0.286], [-3.145, 5.448, -0.286], [-1.573, 2.724, -0.286], [0.0, 5.448, -0.286], [0.0, 0.0, -0.286], [1.573, 2.724, -0.286], [3.145, 5.448, -0.286], [-6.291, 3.632, 0.286], [3.145, 3.632, 0.286], [-3.145, 3.632, 0.286], [-1.573, 6.356, 0.286], [-1.573, 0.908, 0.286], [0.0, 3.632, 0.286], [1.573, 6.356, 0.286], [-6.291, 3.632, 2.252], [3.145, 3.632, 2.252], [-3.145, 3.632, 2.252], [-1.573, 6.356, 2.252], [-1.573, 0.908, 2.252], [0.0, 3.632, 2.252], [1.573, 6.356, 2.252], [-4.718, 2.724, 2.919], [-3.145, 5.448, 2.919], [-1.573, 2.724, 2.919], [0.0, 5.448, 2.919], [0.0, 0.0, 2.919], [1.573, 2.724, 2.919], [3.145, 5.448, 2.919], [-4.718, 2.724, 4.816], [-3.144, 5.448, 4.822], [-1.572, 2.724, 4.822], [0.002, 5.448, 4.816], [0.003, -0.001, 4.821], [1.574, 2.725, 4.821], [3.146, 5.449, 4.818], [-6.286, 3.631, 5.383], [3.146, 3.635, 5.379], [-3.148, 3.63, 5.381], [-1.567, 6.354, 5.381], [-1.572, 0.906, 5.379], [0.001, 3.635, 5.383], [1.572, 6.358, 5.383], [1.569, 6.362, 7.351], [3.144, 3.635, 7.348], [-1.572, 0.909, 7.348], [-3.15, 3.628, 7.353], [-1.56, 6.354, 7.352], [0.003, 3.637, 7.356], [-6.282, 3.629, 7.355], [-3.141, 5.452, 7.98], [-1.573, 2.724, 7.984], [-1.57, 8.172, 7.988], [1.575, 2.721, 7.992], [3.136, 5.454, 8.003], [0.012, 5.451, 8.03], [-4.716, 2.716, 8.032], [-3.141, 5.448, 9.876], [-7.856, 2.727, 9.886], [-1.576, 2.726, 9.886], [1.571, 2.726, 9.895], [3.152, 5.439, 9.896], [0.005, 5.429, 9.945], [-4.696, 2.737, 9.949], [-1.572, 0.907, 10.402], [3.146, 3.628, 10.404], [-3.129, 3.645, 10.421], [-1.563, 6.369, 10.433], [-0.003, 3.618, 10.424], [-6.288, 3.626, 10.444], [1.57, 6.363, 10.589], [-1.278, 0.95, 12.29], [-2.062, 6.42, 12.289], [-2.958, 3.935, 12.301], [3.2, 3.396, 12.305], [-0.229, 3.392, 12.307], [1.382, 1.298, 12.314], [0.362, 6.989, 12.279], [2.521, 5.951, 12.356], [-0.088, 1.897, 14.289], [-3.237, 5.511, 14.294], [5.412, 5.067, 14.34], [2.268, 2.356, 14.358], [-4.053, 3.25, 14.346], [-1.651, 3.706, 14.339], [-2.467, 1.455, 14.347], [-0.86, 5.965, 14.343], [0.729, 4.174, 14.371], [3.072, 4.636, 14.409], [-6.399, 2.792, 14.41], [1.473, 6.443, 14.47], [2.802, 5.962, 16.545], [-0.347, 3.234, 16.487], [-2.711, 2.78, 16.497], [-5.07, 2.335, 16.543], [-1.138, 7.311, 16.51], [0.435, 5.501, 16.529], [-1.922, 5.048, 16.486], [-4.281, 4.599, 16.497], [1.221, 1.421, 16.504], [-1.13, 0.961, 16.477], [4.378, 4.136, 16.512], [2.018, 3.693, 16.521], [-3.75, 1.867, 18.668], [-0.612, 4.584, 18.63], [-2.969, 4.132, 18.63], [-5.326, 3.683, 18.666], [0.179, 0.492, 18.641], [0.181, 6.858, 18.665], [-2.182, 6.398, 18.65], [3.32, 3.224, 18.657], [0.962, 2.768, 18.637], [-1.393, 2.309, 18.619], [4.114, 5.491, 18.652], [1.752, 5.043, 18.669], [-4.009, 3.205, 20.804], [-0.864, 5.92, 20.762], [-3.231, 5.47, 20.78], [2.273, 2.292, 20.803], [-0.08, 1.825, 20.764], [-6.367, 2.743, 20.804], [5.426, 5.009, 20.798], [3.067, 4.564, 20.806], [0.705, 4.105, 20.758], [-1.653, 3.649, 20.743], [-2.432, 1.38, 20.792], [1.502, 6.383, 20.795]]}}], "run_times": ["structure search with the learned potential PET-MAD, 4 runs (118 to 222 atoms): 422 to 910 s each on 16 vCPUs (AMD EPYC, Intel Xeon).", "r²SCAN relaxation in our DFT code, 2 runs (206 to 222 atoms): 308 to 465 s each on 16 vCPUs (AMD EPYC, Intel Xeon).", "r²SCAN single point in our DFT code (222 atoms): 5,108 s on 16 vCPUs (AMD EPYC).", "r²SCAN single point in our DFT code (206 atoms): 507 s on 16 vCPUs (AMD EPYC)."]}